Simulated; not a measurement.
{"material": "amorphous SiO₂/largely crystalline HfO₂ with an oxide layer of 75% Sc and 25% Be", "family": "dipole layers between amorphous silica and largely crystalline hafnia", "design": {"dopant": "Be", "codopant": "Sc", "share": 75}, "added_cations_1e14_per_cm2": {"Be": 1.81, "Sc": 5.44}, "method": "Learned potentials made this structure. NEP89 quenched the two films, and PET-MAD relaxed them, and then, with every mass set to 25 u, melted the middle of the stack at 5000 K, held it at 3200 K for 4.5 ps, cooled it to 1400 K in 9 ps and then to 100 K, and relaxed it. r²SCAN at 500 eV (PAW, Γ point, dipole correction) then relaxed it for up to 12 steps, towards 0.12 eV/Å. Atoms tagged 0 stayed where the potentials put them, and those tagged 2 moved as one body. The undoped stacks' and crystalline oxides' values were calculated beforehand in the DFT code, with the same PAW files. A threshold shift is the vacuum step of a blank, which is the same stack with a layer of HfO₂, less this stack's.", "check_against_measurements": "This method missed its check: for six elements, differences between mean shifts were 0.32 V off, where 0.25 was allowed and predicting no change gives 0.44. That supports a large change's direction, and not its size. The other quantities are unchecked. No measured shift was compared for Be. Measured with Sc alone, in other stacks: −0.05 V for a whole film of its oxide, with fixed charge taken out (Adachi et al., ECS Transactions 11(4), 157, 2007).", "limits": "There is no silicon channel, gate metal or fixed charge, and the layer was put at the interface by hand. The potentials have no explicit long-range electrostatics. PET-MAD's energies favour large dipoles more than r²SCAN's do, so it probably exaggerates differences between layers. The slab's free faces can set its gap. The melt's height is fixed by an assumed volume for each oxide, which the added thickness mostly repeats.", "note": "This is one small glass. Its step scatters from glass to glass by 0.6 to 1.2 V, depending on the layer, so only the mean of many is a prediction. A state's shares are as the DFT code divides it among the atoms, and another division would give other shares.", "zero_of_the_shifts": "The blank only adds HfO₂ to HfO₂, which should shift nothing, yet its vacuum step lies 0.26 ± 0.05 V from that of the stack with no layer, for an unknown cause. So the zero of these shifts is unsure by about that much, and those from the blank were mostly more negative than the measured ones. This layer's mean shift is negative from the blank and positive from the stack with no layer, so the calculation doesn't show which way it moves a threshold.", "threshold_shift_of_all_cells_V": {"mean": -0.103, "standard_error": 0.061, "cells": 128, "mean_from_the_stack_with_no_layer": 0.162}, "r2SCAN": {"vacuum_step_hafnia_less_silica_eV": -1.328, "slab_gap_eV": 4.169, "highest_filled_state_shares": {"Si": 0.02, "O": 0.94, "Hf": 0.03, "Sc": 0.01, "Be": 0.0}, "lowest_empty_state_shares": {"Si": 0.0, "O": 0.39, "Hf": 0.61, "Sc": 0.0, "Be": 0.0}, "threshold_shift_V": -0.814, "largest_force_left_eV_per_angstrom": 0.117, "dopants": {"Be": {"effective_coordination_number": 2.93, "oxygen_bond_angstrom": 1.547, "share_of_its_oxygens_on_Si": 0.4, "share_of_its_oxygens_on_Hf": 0.4}, "Sc": {"effective_coordination_number": 4.81, "oxygen_bond_angstrom": 2.07, "share_of_its_oxygens_on_Si": 0.54, "share_of_its_oxygens_on_Hf": 0.62}}, "Si_O_Si_bridges": 40, "oxygens_on_one_Si": 16, "O_O_bonds": 0}, "structure_from_the_learned_potentials": {"cell_angstrom": [10.5, 10.5, 28.0], "elements": "Si Si O O O Si O Si Si O O Si O O Si O O O O O O Si O O Si Si Si Si O O O Si O O O O Si O Si O O O O O Si O O O Si O O Si O Si O O Si O O O Si O Si O O O O O Si O Si O Hf O Hf O O O O O O O O O Hf Hf Hf Hf O O O O O O O Hf Hf Hf O O O O O Hf Hf O O O O Hf O Hf O O O Hf O Hf Hf O Hf O O Hf O O O O Hf Hf Hf O Hf O O O O O Hf O Hf O O O O Sc O Sc Sc O O Be O O O O Be O O Sc Sc Sc O", "tags": "1101001110111000010010110100001001100010000000110111110001011111001110111111111111212121212221121122212222212222121221221212122121211121211112221111111111111111111", "positions_angstrom": [[8.437, 2.908, 12.892], [5.631, 7.465, 9.389], [6.332, 1.3, 5.07], [7.072, 6.986, 13.244], [5.314, 8.679, 8.277], [4.929, 1.329, 5.924], [6.071, 3.553, 10.664], [7.592, 4.11, 10.399], [7.118, 0.257, 12.58], [9.841, 3.925, 6.797], [7.592, 5.62, 10.966], [4.994, 3.386, 11.897], [1.16, 3.231, 11.534], [1.359, 10.039, 5.316], [8.41, 9.022, 7.264], [3.289, 8.158, 5.497], [5.456, 6.79, 6.293], [0.311, 4.498, 15.405], [3.045, 9.826, 7.509], [9.927, 9.384, 6.835], [4.288, 6.563, 9.891], [8.284, 3.799, 7.258], [2.814, 2.28, 9.74], [5.741, 9.984, 12.788], [10.483, 0.13, 5.962], [1.143, 9.419, 11.477], [7.74, 1.018, 5.844], [6.879, 6.454, 6.988], [4.402, 2.863, 6.004], [0.426, 1.409, 6.832], [8.664, 3.337, 11.335], [3.821, 6.833, 6.276], [3.861, 0.31, 5.233], [0.64, 2.554, 17.065], [8.214, 4.145, 13.882], [8.003, 7.577, 6.659], [0.567, 2.962, 7.223], [3.082, 6.84, 7.754], [1.613, 3.358, 10.022], [7.867, 2.301, 6.831], [8.279, 9.181, 8.856], [9.19, 0.723, 5.09], [6.716, 6.516, 8.607], [3.444, 5.372, 5.649], [4.472, 10.071, 8.283], [1.948, 3.514, 6.649], [9.238, 9.84, 15.831], [4.248, 0.051, 9.802], [2.856, 9.693, 5.879], [0.402, 9.417, 12.973], [4.3, 1.891, 11.782], [3.302, 5.712, 8.892], [6.218, 7.864, 10.827], [7.637, 10.014, 15.483], [8.104, 3.951, 8.85], [0.556, 2.949, 8.841], [3.469, 4.04, 6.599], [10.424, 9.686, 10.411], [7.447, 10.14, 6.626], [1.895, 8.011, 11.357], [7.409, 7.054, 11.666], [2.201, 0.178, 11.391], [1.155, 5.776, 14.804], [1.648, 1.196, 14.151], [3.98, 4.497, 8.104], [5.157, 0.792, 7.457], [2.112, 5.028, 9.787], [7.176, 1.862, 12.75], [3.376, 1.091, 10.708], [7.414, 4.981, 6.563], [8.843, 9.291, 10.405], [3.82, 4.54, 11.914], [7.786, 6.702, 18.636], [0.744, 7.776, 17.257], [7.639, 1.612, 18.625], [7.06, 0.459, 16.685], [9.271, 0.343, 18.666], [1.269, 9.497, 15.298], [3.629, 9.618, 15.097], [6.431, 8.906, 15.459], [8.298, 5.732, 16.66], [9.467, 2.794, 19.189], [2.454, 9.617, 22.922], [6.148, 5.575, 18.606], [2.452, 2.933, 21.396], [2.407, 3.866, 16.803], [5.952, 8.182, 21.402], [9.804, 9.197, 17.671], [4.202, 6.779, 20.916], [0.324, 7.101, 14.536], [9.454, 9.614, 22.926], [7.702, 9.301, 21.109], [2.452, 1.557, 22.869], [7.804, 8.445, 17.586], [3.736, 4.947, 17.975], [4.204, 0.268, 22.493], [2.541, 8.953, 16.935], [9.562, 4.175, 17.334], [2.453, 6.808, 22.871], [0.702, 9.301, 21.106], [0.705, 6.78, 20.915], [5.917, 8.019, 19.255], [0.702, 4.051, 21.103], [5.952, 2.934, 21.396], [7.704, 0.267, 22.495], [2.45, 4.366, 22.923], [7.701, 6.781, 20.915], [4.167, 2.63, 17.127], [4.201, 1.53, 20.912], [7.703, 5.517, 22.495], [0.705, 1.529, 20.91], [9.453, 2.933, 21.396], [7.739, 3.124, 17.264], [5.954, 4.362, 22.925], [4.324, 7.849, 17.162], [4.202, 5.517, 22.497], [7.704, 1.529, 20.912], [5.838, 9.311, 17.616], [0.703, 5.517, 22.494], [9.453, 6.804, 22.869], [0.591, 1.509, 18.75], [4.203, 4.051, 21.108], [1.17, 10.223, 17.953], [9.453, 8.183, 21.4], [3.868, 10.265, 17.806], [4.206, 9.304, 21.105], [9.453, 1.553, 22.865], [2.889, 3.45, 14.842], [2.454, 8.184, 21.399], [4.283, 1.5, 18.767], [0.704, 0.268, 22.492], [1.032, 4.884, 17.967], [4.333, 6.628, 18.779], [9.788, 2.157, 13.464], [5.952, 9.611, 22.93], [5.91, 2.794, 19.206], [9.453, 4.364, 22.923], [2.431, 2.363, 19.219], [4.086, 4.94, 14.177], [9.354, 5.465, 18.931], [0.684, 6.58, 18.866], [5.954, 1.551, 22.863], [7.703, 4.051, 21.106], [5.95, 6.802, 22.871], [2.501, 7.63, 19.188], [5.008, 8.623, 13.989], [9.583, 7.954, 19.3], [5.703, 4.039, 17.386], [1.248, 3.101, 13.512], [6.059, 0.296, 18.968], [8.736, 7.907, 11.25], [0.722, 8.484, 14.232], [5.566, 5.14, 15.591], [5.516, 3.741, 13.387], [2.519, 5.825, 15.735], [8.041, 10.392, 13.927], [2.398, 10.468, 14.673], [4.025, 6.896, 13.368], [7.95, 10.381, 11.228], [2.8, 6.325, 11.843], [10.318, 0.39, 14.274], [7.393, 5.609, 14.793], [1.75, 5.289, 13.33]]}, "structure_after_r2SCAN": {"cell_angstrom": [10.5, 10.5, 28.0], "elements": "Si Si O O O Si O Si Si O O Si O O Si O O O O O O Si O O Si Si Si Si O O O Si O O O O Si O Si O O O O O Si O O O Si O O Si O Si O O Si O O O Si O Si O O O O O Si O Si O Hf O Hf O O O O O O O O O Hf Hf Hf Hf O O O O O O O Hf Hf Hf O O O O O Hf Hf O O O O Hf O Hf O O O Hf O Hf Hf O Hf O O Hf O O O O Hf Hf Hf O Hf O O O O O Hf O Hf O O O O Sc O Sc Sc O O Be O O O O Be O O Sc Sc Sc O", "tags": "1101001110111000010010110100001001100010000000110111110001011111001110111111111111212121212221121122212222212222121221221212122121211121211112221111111111111111111", "positions_angstrom": [[8.688, 2.969, 12.846], [5.645, 7.475, 9.371], [6.332, 1.3, 5.07], [7.162, 7.093, 13.162], [5.314, 8.679, 8.277], [4.929, 1.329, 5.924], [6.215, 3.446, 10.63], [7.69, 4.097, 10.403], [7.41, 0.33, 12.472], [9.841, 3.925, 6.797], [7.619, 5.614, 10.962], [5.123, 3.345, 11.84], [1.285, 3.219, 11.504], [1.359, 10.039, 5.316], [8.41, 9.022, 7.264], [3.289, 8.158, 5.497], [5.456, 6.79, 6.293], [0.55, 4.537, 15.24], [3.045, 9.826, 7.509], [9.927, 9.384, 6.835], [4.326, 6.552, 9.862], [8.284, 3.799, 7.258], [2.882, 2.316, 9.646], [6.05, 10.033, 12.661], [10.483, 0.13, 5.962], [1.292, 9.386, 11.305], [7.74, 1.018, 5.844], [6.879, 6.454, 6.988], [4.402, 2.863, 6.004], [0.426, 1.409, 6.832], [8.852, 3.392, 11.28], [3.821, 6.833, 6.276], [3.861, 0.31, 5.233], [1.104, 2.506, 16.793], [8.434, 4.25, 13.766], [8.003, 7.577, 6.659], [0.567, 2.962, 7.223], [3.082, 6.84, 7.754], [1.658, 3.362, 9.98], [7.867, 2.301, 6.831], [8.279, 9.181, 8.856], [9.19, 0.723, 5.09], [6.716, 6.516, 8.607], [3.444, 5.372, 5.649], [4.472, 10.071, 8.283], [1.948, 3.514, 6.649], [9.654, 9.775, 15.57], [4.31, 0.061, 9.795], [2.856, 9.693, 5.879], [0.585, 9.37, 12.804], [4.348, 1.898, 11.727], [3.309, 5.714, 8.881], [6.252, 7.88, 10.797], [8.053, 9.987, 15.27], [8.104, 3.951, 8.85], [0.556, 2.949, 8.841], [3.469, 4.04, 6.599], [10.573, 9.576, 10.231], [7.447, 10.14, 6.626], [2.116, 8.025, 11.17], [7.479, 7.083, 11.578], [2.23, 0.225, 11.249], [1.45, 5.793, 14.699], [1.971, 1.195, 13.945], [3.98, 4.497, 8.104], [5.157, 0.792, 7.457], [2.126, 5.031, 9.765], [7.44, 1.911, 12.748], [3.426, 1.137, 10.633], [7.414, 4.981, 6.563], [8.978, 9.303, 10.325], [4.034, 4.57, 11.819], [8.261, 6.702, 18.381], [1.236, 7.742, 17.0], [8.133, 1.584, 18.362], [7.528, 0.466, 16.455], [9.768, 0.332, 18.365], [1.647, 9.476, 15.068], [4.003, 9.643, 14.877], [6.84, 8.895, 15.271], [8.664, 5.744, 16.491], [9.962, 2.775, 18.929], [2.966, 9.607, 22.641], [6.621, 5.565, 18.391], [2.964, 2.922, 21.116], [2.894, 3.769, 16.705], [6.464, 8.171, 21.121], [10.302, 9.169, 17.394], [4.714, 6.768, 20.635], [0.603, 7.102, 14.392], [9.966, 9.603, 22.646], [8.214, 9.29, 20.828], [2.964, 1.546, 22.588], [8.29, 8.447, 17.344], [4.223, 4.913, 17.78], [4.716, 0.257, 22.213], [3.021, 8.945, 16.674], [10.012, 4.164, 17.108], [2.965, 6.797, 22.591], [1.214, 9.29, 20.825], [1.217, 6.769, 20.634], [6.402, 8.007, 18.99], [1.214, 4.04, 20.823], [6.464, 2.923, 21.116], [8.216, 0.256, 22.214], [2.962, 4.355, 22.642], [8.213, 6.77, 20.635], [4.717, 2.61, 16.867], [4.713, 1.519, 20.632], [8.215, 5.506, 22.214], [1.217, 1.518, 20.63], [9.965, 2.922, 21.115], [8.221, 3.101, 17.013], [6.466, 4.351, 22.645], [4.798, 7.833, 16.889], [4.714, 5.506, 22.216], [8.216, 1.518, 20.631], [6.301, 9.3, 17.383], [1.215, 5.506, 22.213], [9.965, 6.793, 22.588], [1.072, 1.479, 18.478], [4.715, 4.041, 20.828], [1.663, 10.201, 17.7], [9.965, 8.172, 21.12], [4.362, 10.25, 17.561], [4.718, 9.293, 20.824], [9.965, 1.542, 22.584], [3.198, 3.459, 14.729], [2.966, 8.173, 21.118], [4.8, 1.481, 18.499], [1.216, 0.257, 22.212], [1.496, 4.81, 17.791], [4.819, 6.618, 18.513], [10.036, 2.23, 13.439], [6.464, 9.6, 22.65], [6.414, 2.782, 18.943], [9.965, 4.353, 22.643], [2.931, 2.38, 18.886], [4.372, 4.987, 14.055], [9.841, 5.476, 18.679], [1.181, 6.555, 18.601], [6.466, 1.541, 22.583], [8.215, 4.041, 20.826], [6.462, 6.792, 22.591], [2.996, 7.625, 18.927], [5.389, 8.59, 13.796], [10.091, 7.949, 19.026], [6.208, 4.04, 17.146], [1.513, 3.137, 13.464], [6.554, 0.282, 18.735], [8.801, 7.932, 11.179], [0.981, 8.486, 14.07], [5.919, 5.222, 15.408], [5.683, 3.661, 13.313], [2.838, 5.817, 15.595], [8.403, 10.379, 13.722], [2.744, 10.464, 14.45], [4.254, 6.938, 13.234], [8.218, 10.506, 11.103], [3.0, 6.359, 11.768], [10.648, 0.411, 14.068], [7.723, 5.754, 14.682], [2.023, 5.286, 13.231]]}, "run_times": ["melt and quench of 2 cells with the learned potential PET-MAD, 64 runs (163 atoms): 2,626 to 5,977 s each on 4 vCPUs (AMD EPYC, Intel Xeon).", "r²SCAN relaxation, 128 runs (163 atoms): 97 to 1,027 s each on 16 vCPUs (AMD EPYC, Intel Xeon).", "HSE06 single point, 4 runs (163 atoms): 608 to 987 s each on 16 vCPUs (AMD EPYC, Intel Xeon)."]}